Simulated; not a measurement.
{"formula": "Fe5P6TeO24", "space_group": "P1", "property": "band gap and magnetic moments under pressure", "method": {"name": "r²SCAN+U (U = 2.5 eV on Fe), from cells of slightly less and more volume with the shape and atoms relaxed, at 0 K", "program": "dft", "known_error": "In our tests of r²SCAN on nine mostly stiff crystals without moments, the gap's dE/d ln V was on average 1.0 eV from the measured one and its dE/dP 7 meV per GPa, though a soft crystal's error per GPa can be many times that, and those tests say nothing of a magnet's slopes."}, "notes": ["The slopes leave out spin–orbit coupling, which can change them.", "The remaining notes are on the crystal's structure and ground state.", "In our tests on oxides, the gap in r²SCAN with a U missed measured ones by 0.5 eV on average, and was about as often too wide as too narrow.", "r²SCAN+U can choose the wrong magnetic order, or give one to a crystal that really has none.", "With a U, an order of the d orbitals can distort a crystal far more than it really does."], "caution": "Some of these results are doubtful; see the notes after them.", "values": {"gap_slope_with_pressure_meV_per_GPa": null, "gap_slope_with_log_volume_eV": null, "least_direct_gap_slope_with_log_volume_eV": null, "log_moment_slope_with_log_volume": 0.0, "hydrostatic_bulk_modulus_GPa": 110}, "structure": {"cell": {"a": 8.462, "b": 8.513, "c": 8.528, "alpha": 60.98, "beta": 61.19, "gamma": 61.21}, "sites": [["Fe", "1a", 0, 0, 0], ["Fe", "1a", 0.1384, 0.1408, 0.1424], ["Fe", "1a", 0.3497, 0.3486, 0.351], ["Fe", "1a", 0.4951, 0.4947, 0.4972], ["Fe", "1a", 0.6402, 0.6417, 0.6433], ["P", "1a", 0.0507, 0.4445, 0.7428], ["P", "1a", 0.2486, 0.9487, 0.5387], ["P", "1a", 0.4425, 0.7415, 0.0519], ["P", "1a", 0.5354, 0.249, 0.9502], ["P", "1a", 0.7421, 0.0494, 0.4436], ["P", "1a", 0.946, 0.5352, 0.2512], ["Te", "1a", 0.8489, 0.8494, 0.852], ["O", "1a", 0.0354, 0.5969, 0.8068], ["O", "1a", 0.047, 0.2571, 0.9091], ["O", "1a", 0.0786, 0.9389, 0.7399], ["O", "1a", 0.1046, 0.5002, 0.3103], ["O", "1a", 0.1808, 0.9874, 0.385], ["O", "1a", 0.248, 0.4213, 0.5905], ["O", "1a", 0.2529, 0.9059, 0.0512], ["O", "1a", 0.3053, 0.107, 0.5074], ["O", "1a", 0.3828, 0.1803, 0.9856], ["O", "1a", 0.4003, 0.752, 0.5685], ["O", "1a", 0.4203, 0.586, 0.2455], ["O", "1a", 0.5014, 0.3041, 0.1099], ["O", "1a", 0.5106, 0.6765, 0.8879], ["O", "1a", 0.5625, 0.4038, 0.7557], ["O", "1a", 0.5888, 0.245, 0.4204], ["O", "1a", 0.5929, 0.8074, 0.0399], ["O", "1a", 0.6753, 0.8874, 0.5049], ["O", "1a", 0.7382, 0.0806, 0.9397], ["O", "1a", 0.7484, 0.562, 0.4037], ["O", "1a", 0.8061, 0.0317, 0.5976], ["O", "1a", 0.8894, 0.5098, 0.6729], ["O", "1a", 0.9084, 0.0504, 0.2562], ["O", "1a", 0.9374, 0.7372, 0.0828], ["O", "1a", 0.9831, 0.3844, 0.1812]], "relaxed_in": "r²SCAN+U (U = 2.5 eV on Fe)", "starting_structure": "a calculated one from the Materials Project"}, "ground_state": {"method": "r²SCAN+U", "program": "dft", "energy_above_hull_meV_per_atom": 62, "band_gap_eV": 0.19, "band_gap_with_spin_orbit_eV": 0.2, "magnetic_order": "ferrimagnetic"}, "notes_on_the_results": {"notes": ["With 1% less and more volume (steps of 0.01 in ln V), and the shape and atoms relaxed, in the same magnetic order, the pressure changes by +1.10 and −1.10 GPa, which is a bulk modulus of 110 GPa. Each 1% of volume changes a by 0.38%, b by 0.51% and c by 0.44%, and the angles too.", "The r²SCAN+U gap changes by −50 meV when squeezed and by +42 meV when stretched. Those make no single slope. The squeezed side alone gives a dE/d ln V of 4.95 eV and the stretched side 4.25, and neither counts as a result.", "The least direct gap changes by −51 meV when squeezed and by +44 meV when stretched. Those make no single slope. The squeezed side alone gives a dE/d ln V of 5.06 eV and the stretched side 4.35, and neither counts as a result.", "The integral of the spin density's size, which is 0.65 μB per atom, changes by 0.00% when squeezed and by −0.01% when stretched, so d ln m/d ln V is 0.00. The net moment doesn't change.", "The remaining notes are on the crystal's structure and ground state.", "The crystal's structure is within 0.1 Å of space group R3.", "The crystal's relaxation began in space group R3 with 36 atoms in the primitive cell, and didn't keep that symmetry.", "The ground state's band edges weren't searched for again with spin–orbit coupling, so its gap with that may be too wide."]}, "run_times": {"this_property": ["r²SCAN+U relaxation in a fixed cell, 11 runs (36 atoms, 108 k-points, spin-polarised): from 2.4 min (1 step) to 16 min (7 steps) on 16 vCPUs, summing to 2.1 h.", "r²SCAN+U single point with band energies, 2 runs (36 atoms, 108 k-points, spin-polarised): 4.6 min (bands at 198 k-points) and 6.0 min (bands at 230 k-points) on 16 vCPUs (AMD EPYC).", "Together these used 37 vCPU-hours."]}}